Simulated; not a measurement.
{"series": "Ni(CO)3* → Ni(CO)2* + CO* on NiAl(110)", "what_changes": "the layer that covers the face", "about": "These values are gathered from the members' own records, and the series may have further members that aren't given here. A pair of members is compared in the methods that have both. The methods disagree on it if two put it in opposite orders, each by more than any stated margin, and it's otherwise too close to tell if one is within that margin. Signs are counted likewise. A percentage is null where the mean size is within the margin. Agreement between methods doesn't show that they're right.", "quantities": [{"quantity": "the top above the reactants, in eV", "methods_and_checks": ["Plane-wave PAW DFT. rev-vdW-DF2 made the structures and vibrations, from starts that learned potentials proposed, and r²SCAN+rVV10, optB88-vdW and RPBE are single points on those structures. optB88-vdW is close kin to rev-vdW-DF2, so their agreement shows little. RPBE has no dispersion, so it binds large fragments too weakly, to the slab and to each other. A star marks what is adsorbed. Energies are electronic, with no zero-point energy unless they say so. PET-MAD ran with D3 dispersion. A covered cell keeps its whole layer, and no barrier to getting through that is counted. Against 15 barriers of small molecules on Ru, Rh, Ir and NiAl, derived from measurements (three are those of functionals that match molecular beams, one of them RPBE), the mean absolute error was 0.41 eV (46% of the mean size) in rev-vdW-DF2, 0.50 (55%) in r²SCAN+rVV10, 0.35 (39%) in optB88-vdW and 0.16 (18%) in RPBE. On average rev-vdW-DF2 put the 7 from the gas 0.56 eV (77%) too low, the 5 splittings on the surface 0.29 eV (31%) too low and the 3 recombinations 0.28 eV (22%) too high. In rev-vdW-DF2, 29 differences between them of over 0.2 eV (0.87 on average) were 58% off, and 86% had the right sign. So rev-vdW-DF2 missed our pass mark (0.2 eV and 25%, with differences under 50% off and 85% right in sign). RPBE met it. Trends between faces are barely tested. No measured case had a halogen, a precursor or a large ligand, or was on Mo or a silicide. That check is of clean faces. Among spectators only two values were checked, water's binding among O on Ru and CO's barrier to burning among O on Rh (with 0.44 of a layer, against the measured 0.5), and the mean absolute error was 0.18 eV (20% of the mean size) in rev-vdW-DF2, 0.33 (37%) in r²SCAN+rVV10, 0.18 (21%) in optB88-vdW and 0.27 (30%) in RPBE. These are too few for a pass."], "members": [{"member": "none", "rev-vdW-DF2": 0.28, "r²SCAN+rVV10": 0.28, "optB88-vdW": 0.28, "RPBE": 0.29}, {"member": "Al(CH3)*, 5 in the cell, or 5.3 a nm²", "note": "Its own record lists doubts.", "rev-vdW-DF2": 0.3, "r²SCAN+rVV10": 0.33, "optB88-vdW": 0.31, "RPBE": 0.3}], "agreement": {"margin": 0.05, "all methods but RPBE": {"on_each_member's_sign": {"agree": 2, "disagree": 0}, "on_each_pair's_order": {"agree": 0, "disagree": 0, "too_close_to_tell": 1}}, "all methods": {"on_each_member's_sign": {"agree": 2, "disagree": 0}, "on_each_pair's_order": {"agree": 0, "disagree": 0, "too_close_to_tell": 1}}, "r²SCAN+rVV10 against rev-vdW-DF2": {"on_each_member's_sign": {"agree": 2, "disagree": 0}, "on_each_pair's_order": {"agree": 0, "disagree": 0, "too_close_to_tell": 1}, "mean_difference": 0.015, "mean_absolute_difference_as_percent_of_the_mean_size": 5.2, "mean_absolute_difference_in_changes_between_members_as_percent_of_their_mean_size": null}, "optB88-vdW against rev-vdW-DF2": {"on_each_member's_sign": {"agree": 2, "disagree": 0}, "on_each_pair's_order": {"agree": 0, "disagree": 0, "too_close_to_tell": 1}, "mean_difference": 0.005, "mean_absolute_difference_as_percent_of_the_mean_size": 1.7, "mean_absolute_difference_in_changes_between_members_as_percent_of_their_mean_size": null}, "RPBE against rev-vdW-DF2": {"on_each_member's_sign": {"agree": 2, "disagree": 0}, "on_each_pair's_order": {"agree": 0, "disagree": 0, "too_close_to_tell": 1}, "mean_difference": 0.005, "mean_absolute_difference_as_percent_of_the_mean_size": 1.7, "mean_absolute_difference_in_changes_between_members_as_percent_of_their_mean_size": null}}}]}